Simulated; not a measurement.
{"formula": "Ti2CoRh", "space_group": "P4/mmm", "property": "orbital make-up of the electronic states", "method": {"name": "r²SCAN, with Löwdin's projections of the states", "program": "our DFT code", "known_error": "In our tests on 61 crystals, our DFT code and VASP agreed within 0.05 eV on a centre and 1 point on a share nine times in ten, but another choice of orbitals often changes a share by 10 to 60% of itself, and typically moves a centre by 0.1 eV, or by 0.3 for an early metal's d and 0.7 for a metal's p."}, "notes": ["Our DFT code projects the states on free atoms' orbitals, made orthogonal by Löwdin's method, and our own script averages over energy, so counts and shares are approximate.", "A shell's centre is the mean energy of the middle 80% of its filled states, over all its element's atoms, and its marks are the means around their 10% and 90% points. Its count includes its share of the bonds, so a formally empty shell has one too.", "Energies are from the Fermi level, and states are counted down to −12 eV, or −17 for Ti 3d. A shell may have gaps between its marks, so its centre is a mean and needn't be a level. Weight in a distant band can pull a mark far out, and the centre too.", "Densities of states are of both spins, and are converged to about 5%, except beside narrow peaks and in dips. Those at the Fermi level are averaged over about 0.1 eV, so beside a steep edge they take in its tail.", "The rest of the states lies in shells that aren't named, such as most elements' outer s, or in no orbital, as between the atoms. Most metals' empty p shells aren't projected on, so their neighbours' counts and shares take in part of that weight.", "The remaining notes are on the crystal's structure and ground state.", "r²SCAN can give a metal moments that are too large, or that the real one lacks, and can choose the wrong order."], "caution": "The crystal's structure or ground state is in some doubt; see the notes after the results.", "structure": {"cell": {"a": 3.001, "c": 6.24}, "sites": [["Ti", "2g", 0, 0, 0.2383], ["Co", "1c", 0.5, 0.5, 0], ["Rh", "1d", 0.5, 0.5, 0.5]], "relaxed_in": "r²SCAN", "starting_structure": "a calculated one from the Alexandria database"}, "values": {"filled_shells": {"Ti 3d": {"electrons_per_atom": 2.9, "centre_eV": -2.51, "lower_mark_eV": -4.7, "upper_mark_eV": -0.4}, "Co 3d": {"electrons_per_atom": 7.7, "centre_eV": -2.78, "lower_mark_eV": -4.3, "upper_mark_eV": -1.5}, "Rh 4d": {"electrons_per_atom": 8.3, "centre_eV": -3.62, "lower_mark_eV": -4.9, "upper_mark_eV": -2.1}}, "states_at_the_fermi_level_per_eV_per_atom": 0.64, "mean_states_per_eV_per_atom_in_ranges_from_the_fermi_level": {"−1.5 to 0 eV": 0.51, "−0.3 to 0 eV": 0.47, "0 to 0.3 eV": 0.87, "0 to 1.5 eV": 1.55}, "shares_at_the_fermi_level_percent": {"Ti 3d": 65, "Rh 4d": 13, "Co 3d": 9, "the rest": 13}, "states_at_the_fermi_level_per_eV_per_atom_of_its_element": {"Ti 3d": 0.83, "Co 3d": 0.23, "Rh 4d": 0.34}}, "ground_state": {"method": "r²SCAN", "program": "our DFT code", "energy_above_hull_meV_per_atom": 0, "magnetic_order": "antiferromagnetic"}, "notes_on_the_results": {"notes": ["Within 1.5 eV of the Fermi level the density of states, per eV and atom and averaged over about 0.1 eV, is highest (2.24) at +1.15 eV. Within 1.5 eV of the Fermi level it is lowest (0.29) at −1.15 eV.", "The remaining notes are on the crystal's structure and ground state.", "Against the structure on which the magnetic orders were first compared, the lowest one's relaxation strains the crystal by up to 2.0%."]}, "run_times": {"this_property": ["Our DFT code, r²SCAN single point with density of states (8 atoms, 432 k-points, 2,904-point k-mesh for the density of states, spin-polarised): 32 s on 16 vCPUs (Intel Xeon)."]}}